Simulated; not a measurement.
{"formula": "BaPtP2", "space_group": "Cm", "property": "relaxed structure and formation energy", "method": {"name": "r²SCAN", "program": "our DFT code", "known_error": "On compounds other than oxides and halides in our tests, it missed measured formation enthalpies by 0.06 eV per atom and volumes by 1.6% on average. Its competing phases and elements may have used any of our builds. Put on one zero, their energies agreed within 0.13 meV per atom in nine of ten, but about one magnetic run in fifty ended in another state."}, "notes": ["A learned potential took the relaxation's first steps, and DFT finished it. No distortion of lower symmetry was looked for, except any that an order of spins or orbitals brings, so the crystal may be unstable against one.", "The values with spin–orbit coupling rest on a further run, with no atom moved. All the others leave it out. In our tests on six compounds, our DFT code and VASP differed by 0.01 eV per atom on average in the coupling's effect on the formation energy.", "The hull is built from a list of measured and predicted phases of these elements, in the same method. Most of those were relaxed by a learned potential and then loosely by DFT, which in a few left the potential's cell as it was.", "In our tests the cohesive energies of 22 transition metals missed by 0.4 eV per atom on average, and a compound carries its elements' errors in proportion.", "A label such as P1 counts that element's sites, in the structure's order.", "The formation energy is relative to bcc Ba, fcc Pt and black P (measured enthalpies usually start from red P or else from white P, which lies higher)."], "caution": "Some of these results are doubtful; see the notes after them.", "structure": {"cell": {"a": 11.241, "b": 3.874, "c": 4.644, "beta": 108.08}, "sites": [["Ba", "2a", 0, 0, 0], ["Pt", "2a", 0.2403, 0, 0.6031], ["P", "2a", 0.692, 0, 0.8464], ["P", "2a", 0.7866, 0, 0.344]], "relaxed_in": "r²SCAN", "before_relaxation": {"source": "a calculated one from the Alexandria database", "space_group": "Cm", "cell": {"a": 11.278, "b": 3.926, "c": 4.643, "beta": 107.12}, "sites": [["Ba", "2a", 0, 0, 0], ["Pt", "2a", 0.2409, 0, 0.6085], ["P", "2a", 0.6934, 0, 0.8524], ["P", "2a", 0.7862, 0, 0.3501]]}}, "values": {"formation_energy_eV_per_atom": -1.008, "energy_above_hull_meV_per_atom": 92, "cohesive_energy_eV_per_atom": 4.63, "band_gap_eV": 0.0, "states_at_fermi_level_per_eV_per_atom": 0.03, "unenhanced_sommerfeld_coefficient_mJ_per_K2_per_mol_of_atoms": 0.07, "density_g_per_cm3": 6.81, "volume_Å3_per_atom": 24.03, "magnetic_order": "none", "formation_energy_with_spin_orbit_eV_per_atom": -0.996, "band_gap_with_spin_orbit_eV": 0.0, "states_at_fermi_level_with_spin_orbit_per_eV_per_atom": 0.03, "dimensions_of_bonding": 3, "is_polar": true, "nearest_neighbours_Å": {"P–P": 2.22, "Pt–P": 2.39, "Ba–P": 3.14}, "neighbours": {"Ba": "5 P at 3.14 to 3.31 Å and 1 Pt at 3.23 Å [2 more P at 3.67 Å]", "Pt": "4 P (2 at 2.39 and 2 at 2.42 Å) [PtP₄ square, angles 73 to 108°]", "P1": "1 P at 2.22 Å, 2 Pt at 2.39 Å and 3 Ba (2 at 3.14 and 1 at 3.31 Å)", "P2": "1 P at 2.22 Å, 2 Pt at 2.42 Å and 2 Ba at 3.24 and 3.27 Å"}, "shortest_distances_of_other_pairs_Å": {"Ba–Ba": 3.87, "Pt–Pt": 3.87}, "lowest_mixture_of_other_formulas": [{"formula": "BaPt2P3", "space_group": "P2_1/c", "share_of_atoms": 0.643, "formation_energy_eV_per_atom": -1.045, "structure_is_from": "the Materials Project"}, {"formula": "Ba3P4", "space_group": "Fdd2", "share_of_atoms": 0.25, "formation_energy_eV_per_atom": -1.173, "structure_is_from": "the Materials Project"}, {"formula": "BaPtP", "space_group": "P2_13", "share_of_atoms": 0.107, "formation_energy_eV_per_atom": -1.257, "structure_is_from": "the Materials Project"}], "energy_above_that_mixture_meV_per_atom": 92}, "notes_on_the_results": {"notes": ["The states at the Fermi level are averaged over about 0.1 eV. Its bands overlap so little that this average may be what gives it most of them, so they and the Sommerfeld coefficient are only rough.", "Through its 5 P, Ba shares edges with 3 Pt, and corners with 8 Ba (Ba–P–Ba 76 to 134°) and 4 Pt. Through its 4 P, Pt shares edges with 3 Ba and 2 Pt, and corners with 4 Ba.", "Another structure of this formula, one built by analogy with a form of BaPtAs₂, in space group Cmcm, lies 47 meV per atom above the crystal.", "No moments survive from a start with parallel spins.", "Any gap is under 0.05 eV, as the valence and conduction bands touch or nearly do. They are at most 0.02 eV apart.", "With spin–orbit coupling it has no gap, as the valence and conduction bands overlap by at least 0.04 eV.", "Its bands, in r²SCAN, touch or overlap only slightly, and that functional can close a real gap."]}, "run_times": {"relaxation_and_ground_state": ["The learned potential PET-MAD, first guess at the structure, which DFT may not use (4 atoms): 12 s on 4 vCPUs (AMD EPYC).", "Our DFT code, r²SCAN single point, 4 runs (4 atoms): from 10 s (100 k-points, spin-polarised) to 22 s (360 k-points, spin-polarised, light settings) on 4 vCPUs (Intel Xeon), summing to 58 s.", "Our DFT code, r²SCAN relaxation (4 atoms, 200 k-points, 7 steps): 27 s on 4 vCPUs (Intel Xeon).", "Our DFT code, r²SCAN relaxation (4 atoms, 2,592 k-points, 6 steps): 40 s on 16 vCPUs (Intel Xeon).", "Our DFT code, r²SCAN single point with band energies, 2 runs (4 atoms, 480 k-points): 14 s (bands at 711 k-points) and 35 s (bands at 2,343 k-points) on 16 vCPUs (Intel Xeon).", "Our DFT code, r²SCAN single point with band energies, 2 runs (4 atoms, 480 k-points): 14 s (bands at 15 k-points) and 15 s (bands at 46 k-points) on 4 vCPUs (Intel Xeon).", "Our DFT code, r²SCAN single point with density of states (4 atoms, 1,625 k-points): 28 s on 16 vCPUs (Intel Xeon).", "Our DFT code, r²SCAN+SOC single point with density of states (4 atoms, 1,625 k-points): 72 s on 16 vCPUs (AMD EPYC).", "Our DFT code, r²SCAN+SOC single point with band energies (4 atoms, 1,625 k-points, bands at 12 k-points): 31 s on 16 vCPUs (Intel Xeon).", "Together these used 67 vCPU-minutes."]}}